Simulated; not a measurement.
{"formula": "Pd8GeBi2", "space_group": "Immm", "property": "optical response and colour of a metal", "method": {"name": "r²SCAN", "program": "dft", "known_error": "In our tests on 21 metals, its reflectance near 633 nm missed the measured one by 4 percentage points in the median, but by 19 to 28 in copper, TiN and AuAl₂, and in an earlier test by 38 in VN."}, "notes": ["The spectrum is that of independent particles, without local fields or spin–orbit coupling. The free electrons' damping isn't calculated, but taken as 0.1 eV. The transitions between bands are smeared by 0.1 eV, and their lifetimes, which would smooth peaks and dips, are left out.", "A reflectance is a flat surface's at normal incidence, and the colour is that of its mirror reflection in daylight. They and ε are means over polarisations. The film is free-standing and has that mean ε, and the sunlight is AM1.5G. The sphere is far smaller than the wavelength, and a value for a range is a mean over photon energy.", "The lowest plasmon is taken as the first energy at which ε₁ rises through zero with an ε₂ under 2, or under 5 if that zero is sharp. The strongest peak of energy loss can lie far higher. Over 8 eV ε₁ often grazes zero, so the plasmon can be many eV wide, and another zero could have counted. Its energy hasn't been tested against measurement."], "values": {"unscreened_plasma_energy_of_free_electrons_eV": 4.52, "least_unscreened_plasma_energy_over_polarisations_eV": 3.58, "polarisation_of_plasmon_and_onset": "along a", "lowest_plasmon_eV": 12.4, "interband_onset_eV": null, "reflectance_percent": {"450 nm": 46, "550 nm": 55, "633 nm": 58, "650 nm": 58}, "permittivity_at_633_nm": {"ε1": -5.6, "ε2": 17}, "interband_ε2": {"0.5 eV": 62, "0.75 eV": 41, "1 eV": 35, "1.25 eV": 28, "1.5 eV": 23, "2 eV": 16, "3 eV": 9.9, "5 eV": 7.3}, "plasmonic_quality_−ε1/ε2_at_633_nm": 0.33, "colour_CIELAB": {"L*": 79, "a*": -1, "b*": 8, "C*": 8}, "sunlight_absorbed_by_an_opaque_piece_percent": 39, "daylight_through_a_10_nm_film_percent": 30, "width_of_hyperbolic_range_eV": 0.0, "absorption_of_a_small_sphere_in_water_um2_per_um3": {"400 to 700 nm": 21, "700 to 1350 nm": 5.4}, "mean_interband_ε2_from_800_to_2500_nm": 36}, "structure": {"cell": {"a": 4.564, "b": 5.993, "c": 13.796}, "sites": [["Pd", "4g", 0, 0.2338, 0], ["Pd", "4i", 0, 0, 0.1856], ["Pd", "8l", 0, 0.2435, 0.3663], ["Ge", "2b", 0, 0.5, 0.5], ["Bi", "4j", 0.5, 0, 0.3229]], "relaxed_in": "r²SCAN", "starting_structure": "a calculated one from the Alexandria database"}, "ground_state": {"method": "r²SCAN", "program": "dft", "energy_above_hull_meV_per_atom": 50, "magnetic_order": "none"}, "notes_on_the_results": {"notes": ["The free electrons' plasma energy is 4.52 eV (5.4 along a, 4.3 along b and 3.6 along c). The plasmon is given for light polarised along a, where the crystal conducts best. That polarisation's ε₁ first rises through zero at 3.60 eV, but with an ε₂ of 8.4 that is too damped to count as a plasmon. The lowest zero that is sharp, or has little loss, is the plasmon at 12.40 eV.", "For light polarised along a, the ε₂ of the transitions between bands is already over 1 at 0.3 eV, the lowest energy that is looked at, so no onset is given. A clear window, in which it stays under 1 just above the plasmon, is looked for only where the plasmon lies under 5 eV.", "At 633 nm, depending on the polarisation, it reflects 52% along a, 61% along b and 61% along c, a contrast of 9 points.", "The absorption of a small sphere of it in water has no strong, clear peak between 0.5 and 5 eV, but rises to 60 μm² per μm³ by 5 eV. The sphere's plasmon needs ε₁ near −3.5 and a small ε₂.", "From 3.61 eV to 4.52 eV, ε₁ is negative for one polarisation and positive for another, and that is the widest of several such stretches. But to count as hyperbolic it has to be larger in size than ε₂ in both, and no such range is 0.05 eV wide. Within that stretch it comes nearest at 3.80 eV, where ε is 0.79 + 8.5i along a, −0.80 + 7.9i along b and −0.02 + 8.7i along c."]}, "run_times": {"this_property": ["r²SCAN single point with independent-particle optics (11 atoms, 320 k-points, 160-point k-mesh for the optics, 193 bands, k·p interpolation between the k-points): 2.7 min on 4 vCPUs (Intel Xeon)."]}}